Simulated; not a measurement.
{"material": "amorphous Mg₁O₀.₆₁N₀.₂₆ on Si", "family": "amorphous insulators on silicon, germanium and other cubic channels", "design": {"channel": "Si", "host": "Mg", "guest": null, "share": 0.5, "nitrogen": 0.3}, "what": "one periodic stack of amorphous Mg₁O₀.₆₁N₀.₂₆ and Si(001), with two interfaces", "formula": "Mg83N26O60Si88", "method": "A stack is periodic, with two abrupt interfaces on Si(001), and has no native oxide, interlayer, hydrogen or fixed charge. The insulator has just enough extra anions to take the electrons of the faces' cut bonds. The insulator was melted and quenched between the faces by the learned potential PET-MAD, with every mass set to 25 u, under restraints that keep the channel whole, its back bonds free of anions, the anions apart and the film unpolarised. Then r²SCAN relaxed it for up to about eight steps at one k-point, with the channel's inner planes held, and lined up the two sides by the potentials at their atoms. The insulator's edges are medians over 6 cells of the glass alone, which PET-MAD quenched and r²SCAN relaxed. They are from PBE0 with 1/ε∞ of exact exchange, in one snapshot of PET-MAD's zero-point and 300 K vibrations. The channel's edges are HSE06's at r²SCAN's lattice, with the valence edge raised as spin–orbit coupling raises r²SCAN's. The code is our DFT code, but for the channel's lattice and spin–orbit shift and the glass's ε∞, which are VASP's.", "check_against_measurements": {"summary": "This method failed its check, against internal photoemission from one group on 12 channels and photoemission from seven groups on silicon. Between channels, a change in the insulator's conduction edge over the channel's valence edge was 0.68 eV off (root mean square), where 0.5 was allowed and predicting no change gives 0.70. A change of insulator was 0.69 eV off for electrons, against 0.64, and 0.87 for holes, against 0.92. Without silica, both were about twice as far off as predicting no change. Against internal photoemission, the conduction edges of insulators other than silica lay 0.5 eV too low on silicon, on average, and 0.5 eV too high on germanium. Barriers for holes were 0.7 eV too high on average, and Al₂O₃'s and HfO₂'s on silicon 0.9 to 2.3 eV too high. Nine of the alloy channels weren't compared, SiGe among them. The channel's gap, which the barrier for electrons subtracts, is unchecked, as are the density, the permittivity and the bonds.", "properties": {}}, "caveats": ["The potential feels no long-range field, and it sets where the ions near the interface end up, and so the interface's dipole. Melting eight pairs again in r²SCAN moved their mean barriers by up to 0.7 eV, and the standard errors leave that out.", "A stack has a gap if r²SCAN gives it over 0.3 eV at its one k-point. The others are averaged in, and the mean is unsound if they are the majority.", "By our own rule, a cell is partly crystallised if its cations' strongest Bragg peak is over half a perfect crystal's. Glassy ones have 0.15 to 0.4 of it, and some lie between.", "The hybrid's gaps of these glasses can miss those of real films by about 2 eV either way. Silica's is 9.9 eV against a measured 8.9 (Afanas'ev and Stesmans, 2000)."], "against_photoemission": "This very pair wasn't compared. In the check's MgO on Si, the insulator's conduction edge over the channel's valence edge is 0.80 eV below one group's measured value, and the barrier for holes is 0.31 eV above what follows from that group's gap of the insulator. Nitrogen moves the valence edge, and this design may miss by another amount.", "this_stack": {"electron_barrier_ev": null, "hole_barrier_ev": null, "r2scan_gap_at_one_k_point_ev": 0.031}, "mean_of_all_stacks": {"electron_barrier_ev": null, "hole_barrier_ev": null, "percent_with_a_gap": 40.0}, "partly_crystallised": false, "strongest_bragg_peak_of_the_cations": 0.164, "mean_atom_of_the_channel_faces": {"bonds_to_insulator_anions": 1.875, "bonds_to_insulator_cations": 0.25, "bonds_along_the_face": 0.125, "share_with_under_four_bonds": 0.0}, "largest_force_left_ev_angstrom": 0.102, "quench_ps": 14.1, "structure_from_learned_potential": {"lattice_angstrom": [[10.88, 0.0, 0.0], [0.0, 10.88, 0.0], [0.0, 0.0, 32.529]], "sites_fractional": [["Si", 0.0087, 0.0289, 0.4195], ["Si", 0.2259, 0.2353, 0.4224], ["Si", 0.0233, 0.5019, 0.4223], ["Si", 0.2205, 0.7225, 0.4269], ["Si", 0.5017, 0.0427, 0.4193], ["Si", 0.7243, 0.2385, 0.4148], ["Si", 0.5264, 0.5122, 0.4172], ["Si", 0.7347, 0.7302, 0.4239], ["Si", 0.1228, 0.3704, 0.3767], ["Si", 0.3667, 0.1361, 0.3746], ["Si", 0.1148, 0.8661, 0.3816], ["Si", 0.3748, 0.6304, 0.3803], ["Si", 0.6301, 0.3829, 0.372], ["Si", 0.8727, 0.1304, 0.3755], ["Si", 0.6175, 0.8749, 0.3825], ["Si", 0.8839, 0.6268, 0.3807], ["Si", 0.9987, 0.2516, 0.3336], ["Si", 0.2447, 0.9948, 0.337], ["Si", 0.9975, 0.7509, 0.3355], ["Si", 0.2533, 0.4997, 0.3368], ["Si", 0.4997, 0.2534, 0.3334], ["Si", 0.7469, 0.9963, 0.3367], ["Si", 0.498, 0.7519, 0.3363], ["Si", 0.7601, 0.5075, 0.3345], ["Si", 0.125, 0.125, 0.2927], ["Si", 0.375, 0.375, 0.2927], ["Si", 0.125, 0.625, 0.2927], ["Si", 0.375, 0.875, 0.2927], ["Si", 0.625, 0.125, 0.2927], ["Si", 0.875, 0.375, 0.2927], ["Si", 0.625, 0.625, 0.2927], ["Si", 0.875, 0.875, 0.2927], ["Si", 0.0, 0.0, 0.2508], ["Si", 0.25, 0.25, 0.2508], ["Si", 0.0, 0.5, 0.2508], ["Si", 0.25, 0.75, 0.2508], ["Si", 0.5, 0.0, 0.2508], ["Si", 0.75, 0.25, 0.2508], ["Si", 0.5, 0.5, 0.2508], ["Si", 0.75, 0.75, 0.2508], ["Si", 0.125, 0.375, 0.209], ["Si", 0.375, 0.125, 0.209], ["Si", 0.125, 0.875, 0.209], ["Si", 0.375, 0.625, 0.209], ["Si", 0.625, 0.375, 0.209], ["Si", 0.875, 0.125, 0.209], ["Si", 0.625, 0.875, 0.209], ["Si", 0.875, 0.625, 0.209], ["Si", 0.0, 0.25, 0.1672], ["Si", 0.25, 0.0, 0.1672], ["Si", 0.0, 0.75, 0.1672], ["Si", 0.25, 0.5, 0.1672], ["Si", 0.5, 0.25, 0.1672], ["Si", 0.75, 0.0, 0.1672], ["Si", 0.5, 0.75, 0.1672], ["Si", 0.75, 0.5, 0.1672], ["Si", 0.125, 0.125, 0.1254], ["Si", 0.375, 0.375, 0.1254], ["Si", 0.125, 0.625, 0.1254], ["Si", 0.375, 0.875, 0.1254], ["Si", 0.625, 0.125, 0.1254], ["Si", 0.875, 0.375, 0.1254], ["Si", 0.625, 0.625, 0.1254], ["Si", 0.875, 0.875, 0.1254], ["Si", 0.001, 0.9983, 0.085], ["Si", 0.2535, 0.2489, 0.0837], ["Si", 0.9963, 0.4998, 0.0832], ["Si", 0.2577, 0.7459, 0.0823], ["Si", 0.4997, 0.9969, 0.0825], ["Si", 0.7464, 0.2572, 0.0822], ["Si", 0.4994, 0.4977, 0.0823], ["Si", 0.7546, 0.7484, 0.0841], ["Si", 0.1296, 0.3778, 0.0439], ["Si", 0.3717, 0.1211, 0.0403], ["Si", 0.1268, 0.8735, 0.0443], ["Si", 0.3831, 0.6208, 0.0375], ["Si", 0.6184, 0.3787, 0.0366], ["Si", 0.8808, 0.1293, 0.0449], ["Si", 0.6299, 0.8686, 0.042], ["Si", 0.8718, 0.6239, 0.0397], ["Si", 0.0223, 0.2356, 0.0031], ["Si", 0.2201, 0.0178, 0.9999], ["Si", 0.0308, 0.7268, 0.002], ["Si", 0.2293, 0.5143, 0.9973], ["Si", 0.5135, 0.2196, 0.9955], ["Si", 0.7424, 0.0188, 0.0046], ["Si", 0.5447, 0.7166, 0.9977], ["Si", 0.7027, 0.5498, 0.998], ["Mg", 0.0707, 0.3516, 0.7017], ["Mg", 0.6497, 0.7125, 0.521], ["N", 0.8179, 0.0093, 0.6365], ["Mg", 0.8879, 0.6243, 0.7735], ["O", 0.0104, 0.7038, 0.74], ["O", 0.6234, 0.0169, 0.886], ["Mg", 0.3373, 0.2112, 0.7152], ["Mg", 0.4517, 0.8382, 0.4598], ["O", 0.7339, 0.5302, 0.9493], ["Mg", 0.7612, 0.4656, 0.474], ["Mg", 0.2151, 0.2376, 0.5261], ["O", 0.7666, 0.547, 0.8659], ["O", 0.0566, 0.7649, 0.6295], ["O", 0.6436, 0.6087, 0.4348], ["O", 0.0182, 0.9704, 0.7883], ["O", 0.94, 0.2541, 0.6499], ["O", 0.7982, 0.8745, 0.8107], ["Mg", 0.0687, 0.4226, 0.9307], ["N", 0.5202, 0.7647, 0.9493], ["Mg", 0.853, 0.4105, 0.6601], ["N", 0.145, 0.5903, 0.444], ["Mg", 0.1076, 0.0939, 0.7556], ["Mg", 0.4154, 0.5817, 0.596], ["N", 0.8212, 0.8143, 0.891], ["Mg", 0.5156, 0.9869, 0.5266], ["Mg", 0.0185, 0.9436, 0.6366], ["Mg", 0.9037, 0.2305, 0.9105], ["Mg", 0.1183, 0.7056, 0.9193], ["Mg", 0.961, 0.3918, 0.5596], ["Mg", 0.5413, 0.335, 0.7443], ["Mg", 0.3465, 0.5915, 0.7395], ["Mg", 0.2641, 0.8096, 0.8522], ["Mg", 0.2524, 0.7557, 0.63], ["Mg", 0.6296, 0.6781, 0.6232], ["Mg", 0.846, 0.024, 0.7796], ["O", 0.1839, 0.4632, 0.8289], ["Mg", 0.9145, 0.1077, 0.6878], ["Mg", 0.9942, 0.1565, 0.8369], ["O", 0.4573, 0.7459, 0.6218], ["N", 0.4159, 0.0624, 0.5801], ["Mg", 0.5208, 0.4589, 0.5168], ["Mg", 0.788, 0.9794, 0.8605], ["O", 0.5527, 0.2696, 0.5248], ["O", 0.4776, 0.1581, 0.8379], ["O", 0.9375, 0.0405, 0.464], ["Mg", 0.6498, 0.85, 0.9131], ["O", 0.7657, 0.7815, 0.4706], ["O", 0.3765, 0.3001, 0.7725], ["Mg", 0.7211, 0.4862, 0.8116], ["O", 0.0533, 0.985, 0.6962], ["O", 0.1562, 0.201, 0.8069], ["O", 0.2563, 0.9636, 0.9551], ["O", 0.1754, 0.0645, 0.5215], ["Mg", 0.515, 0.9502, 0.8402], ["Mg", 0.1119, 0.6276, 0.7001], ["O", 0.3015, 0.6927, 0.8978], ["Mg", 0.6202, 0.1204, 0.6587], ["O", 0.5006, 0.8043, 0.5155], ["Mg", 0.8355, 0.93, 0.4969], ["Mg", 0.4595, 0.2439, 0.4714], ["Mg", 0.0973, 0.2495, 0.6213], ["O", 0.9807, 0.0708, 0.8935], ["O", 0.8934, 0.4528, 0.791], ["Mg", 0.0424, 0.5792, 0.4962], ["O", 0.0053, 0.5002, 0.6724], ["N", 0.6861, 0.6477, 0.7791], ["N", 0.8909, 0.2223, 0.5432], ["O", 0.7623, 0.2779, 0.4623], ["N", 0.4869, 0.2245, 0.9453], ["Mg", 0.3373, 0.847, 0.7627], ["Mg", 0.7179, 0.1882, 0.5178], ["N", 0.2347, 0.2667, 0.666], ["N", 0.273, 0.8039, 0.4671], ["Mg", 0.6502, 0.5756, 0.7209], ["Mg", 0.2894, 0.4485, 0.6728], ["Mg", 0.52, 0.2096, 0.5793], ["Mg", 0.6915, 0.8331, 0.7638], ["Mg", 0.0071, 0.5895, 0.6217], ["Mg", 0.1358, 0.6169, 0.7867], ["N", 0.4809, 0.4303, 0.4569], ["Mg", 0.4861, 0.6435, 0.9007], ["O", 0.7829, 0.0012, 0.9568], ["Mg", 0.9795, 0.8341, 0.8372], ["O", 0.7307, 0.2627, 0.8982], ["N", 0.9511, 0.4448, 0.4653], ["O", 0.6982, 0.0084, 0.53], ["O", 0.9864, 0.794, 0.9605], ["N", 0.5187, 0.8951, 0.777], ["Mg", 0.4528, 0.9256, 0.62], ["O", 0.8221, 0.1263, 0.8258], ["O", 0.3557, 0.9529, 0.8761], ["Mg", 0.3703, 0.3491, 0.9212], ["O", 0.6547, 0.7202, 0.6825], ["Mg", 0.4745, 0.7741, 0.6833], ["O", 0.5621, 0.7654, 0.8606], ["Mg", 0.8242, 0.184, 0.6068], ["O", 0.6088, 0.1481, 0.428], ["Mg", 0.336, 0.1364, 0.7987], ["O", 0.1157, 0.1234, 0.9889], ["N", 0.652, 0.2611, 0.6191], ["O", 0.7256, 0.4129, 0.7038], ["O", 0.6354, 0.1247, 0.9973], ["N", 0.0228, 0.5905, 0.5562], ["Mg", 0.3029, 0.4745, 0.4736], ["Mg", 0.0591, 0.7757, 0.5659], ["Mg", 0.1749, 0.3049, 0.8568], ["O", 0.957, 0.2133, 0.7369], ["Mg", 0.364, 0.8452, 0.9282], ["O", 0.995, 0.6647, 0.8213], ["Mg", 0.9775, 0.8724, 0.7364], ["O", 0.7273, 0.7502, 0.578], ["N", 0.2649, 0.2872, 0.4693], ["Mg", 0.4789, 0.3423, 0.8252], ["Mg", 0.5819, 0.3874, 0.6628], ["Mg", 0.419, 0.1182, 0.8939], ["Mg", 0.7284, 0.8895, 0.6757], ["Mg", 0.3332, 0.7268, 0.5237], ["O", 0.2536, 0.5619, 0.6255], ["O", 0.803, 0.942, 0.7279], ["Mg", 0.6542, 0.1359, 0.9314], ["O", 0.1405, 0.1046, 0.4305], ["O", 0.1113, 0.8584, 0.8804], ["N", 0.6942, 0.5265, 0.5283], ["Mg", 0.7839, 0.9222, 0.58], ["Mg", 0.7397, 0.7231, 0.8426], ["O", 0.5216, 0.1956, 0.7048], ["O", 0.1347, 0.3365, 0.5691], ["Mg", 0.2, 0.5049, 0.5693], ["Mg", 0.1706, 0.0301, 0.9009], ["O", 0.97, 0.3012, 0.9622], ["N", 0.4655, 0.4626, 0.8777], ["N", 0.2975, 0.7505, 0.7059], ["Mg", 0.8315, 0.6098, 0.5612], ["O", 0.1102, 0.0741, 0.6027], ["O", 0.8486, 0.4809, 0.6042], ["Mg", 0.2887, 0.1165, 0.6312], ["O", 0.4772, 0.4848, 0.708], ["O", 0.2837, 0.94, 0.6409], ["O", 0.5657, 0.5104, 0.6176], ["Mg", 0.2467, 0.9945, 0.4722], ["N", 0.3533, 0.5383, 0.5353], ["Mg", 0.9354, 0.2557, 0.4805], ["O", 0.0126, 0.5682, 0.905], ["Mg", 0.0131, 0.0723, 0.5484], ["Mg", 0.8501, 0.6382, 0.9131], ["N", 0.4384, 0.0285, 0.4669], ["O", 0.0092, 0.3256, 0.8749], ["O", 0.5498, 0.9542, 0.6732], ["O", 0.2615, 0.2067, 0.8955], ["Mg", 0.4946, 0.0223, 0.7308], ["N", 0.1374, 0.6299, 0.9838], ["N", 0.6458, 0.33, 0.7943], ["Mg", 0.9277, 0.9207, 0.926], ["Mg", 0.3134, 0.562, 0.8519], ["Mg", 0.5124, 0.7149, 0.8044], ["N", 0.2976, 0.041, 0.744], ["Mg", 0.2101, 0.3682, 0.7788], ["Mg", 0.8157, 0.3267, 0.758], ["Mg", 0.2284, 0.9306, 0.6965], ["N", 0.3178, 0.6921, 0.8018], ["N", 0.1939, 0.4833, 0.7316], ["O", 0.9404, 0.9041, 0.5476], ["Mg", 0.6855, 0.4197, 0.5835], ["O", 0.2355, 0.8022, 0.5669], ["Mg", 0.6648, 0.432, 0.9006], ["Mg", 0.2455, 0.9795, 0.5698], ["O", 0.2463, 0.4303, 0.9555], ["Mg", 0.671, 0.205, 0.8406], ["Mg", 0.9707, 0.4975, 0.8481]]}, "structure_after_r2scan": {"lattice_angstrom": [[10.88, 0.0, 0.0], [0.0, 10.88, 0.0], [0.0, 0.0, 32.529]], "sites_fractional": [["Si", 0.0095, 0.0248, 0.418], ["Si", 0.2242, 0.2341, 0.4224], ["Si", 0.021, 0.5054, 0.421], ["Si", 0.2201, 0.7229, 0.4258], ["Si", 0.5027, 0.0406, 0.4185], ["Si", 0.7253, 0.2365, 0.4144], ["Si", 0.5257, 0.5096, 0.4163], ["Si", 0.7326, 0.7278, 0.4234], ["Si", 0.1221, 0.3704, 0.3767], ["Si", 0.3667, 0.1355, 0.3743], ["Si", 0.1171, 0.866, 0.3801], ["Si", 0.3747, 0.6294, 0.3797], ["Si", 0.63, 0.3808, 0.3713], ["Si", 0.8742, 0.1299, 0.3749], ["Si", 0.618, 0.8741, 0.382], ["Si", 0.8826, 0.6285, 0.3797], ["Si", 0.9994, 0.2518, 0.3334], ["Si", 0.2453, 0.9949, 0.3364], ["Si", 0.9982, 0.7508, 0.3348], ["Si", 0.2528, 0.4989, 0.3365], ["Si", 0.4994, 0.2523, 0.3333], ["Si", 0.7472, 0.9963, 0.3365], ["Si", 0.498, 0.751, 0.3361], ["Si", 0.7594, 0.5068, 0.3342], ["Si", 0.125, 0.125, 0.2927], ["Si", 0.375, 0.375, 0.2927], ["Si", 0.125, 0.625, 0.2927], ["Si", 0.375, 0.875, 0.2927], ["Si", 0.625, 0.125, 0.2927], ["Si", 0.875, 0.375, 0.2927], ["Si", 0.625, 0.625, 0.2927], ["Si", 0.875, 0.875, 0.2927], ["Si", 0.0, 0.0, 0.2508], ["Si", 0.25, 0.25, 0.2508], ["Si", 0.0, 0.5, 0.2508], ["Si", 0.25, 0.75, 0.2508], ["Si", 0.5, 0.0, 0.2508], ["Si", 0.75, 0.25, 0.2508], ["Si", 0.5, 0.5, 0.2508], ["Si", 0.75, 0.75, 0.2508], ["Si", 0.125, 0.375, 0.209], ["Si", 0.375, 0.125, 0.209], ["Si", 0.125, 0.875, 0.209], ["Si", 0.375, 0.625, 0.209], ["Si", 0.625, 0.375, 0.209], ["Si", 0.875, 0.125, 0.209], ["Si", 0.625, 0.875, 0.209], ["Si", 0.875, 0.625, 0.209], ["Si", 0.0, 0.25, 0.1672], ["Si", 0.25, 0.0, 0.1672], ["Si", 0.0, 0.75, 0.1672], ["Si", 0.25, 0.5, 0.1672], ["Si", 0.5, 0.25, 0.1672], ["Si", 0.75, 0.0, 0.1672], ["Si", 0.5, 0.75, 0.1672], ["Si", 0.75, 0.5, 0.1672], ["Si", 0.125, 0.125, 0.1254], ["Si", 0.375, 0.375, 0.1254], ["Si", 0.125, 0.625, 0.1254], ["Si", 0.375, 0.875, 0.1254], ["Si", 0.625, 0.125, 0.1254], ["Si", 0.875, 0.375, 0.1254], ["Si", 0.625, 0.625, 0.1254], ["Si", 0.875, 0.875, 0.1254], ["Si", 0.0014, 0.9981, 0.085], ["Si", 0.2542, 0.2475, 0.0834], ["Si", 0.9979, 0.499, 0.0829], ["Si", 0.2586, 0.7438, 0.0826], ["Si", 0.4995, 0.9969, 0.0826], ["Si", 0.7472, 0.2556, 0.0821], ["Si", 0.4998, 0.4963, 0.0823], ["Si", 0.7549, 0.7486, 0.0839], ["Si", 0.1278, 0.3732, 0.0434], ["Si", 0.3728, 0.1205, 0.0397], ["Si", 0.1299, 0.8735, 0.0453], ["Si", 0.3826, 0.6198, 0.0374], ["Si", 0.6194, 0.3775, 0.0367], ["Si", 0.8797, 0.1264, 0.0443], ["Si", 0.627, 0.8673, 0.0421], ["Si", 0.872, 0.6229, 0.0397], ["Si", 0.0209, 0.2304, 0.0021], ["Si", 0.2214, 0.0157, 0.9997], ["Si", 0.0331, 0.7278, 0.0029], ["Si", 0.2288, 0.5095, 0.997], ["Si", 0.5132, 0.22, 0.9946], ["Si", 0.7385, 0.017, 0.0048], ["Si", 0.5456, 0.7144, 0.9978], ["Si", 0.7017, 0.5486, 0.9985], ["Mg", 0.0744, 0.3586, 0.7024], ["Mg", 0.6467, 0.7099, 0.5214], ["N", 0.8195, 0.0095, 0.636], ["Mg", 0.8908, 0.627, 0.7741], ["O", 0.0138, 0.7076, 0.7404], ["O", 0.6265, 0.0142, 0.8856], ["Mg", 0.343, 0.213, 0.7143], ["Mg", 0.4503, 0.8364, 0.4587], ["O", 0.73, 0.5276, 0.9495], ["Mg", 0.7574, 0.4673, 0.4731], ["Mg", 0.2189, 0.234, 0.5271], ["O", 0.7654, 0.545, 0.8659], ["O", 0.0561, 0.7659, 0.6287], ["O", 0.6439, 0.6041, 0.4329], ["O", 0.017, 0.9858, 0.7867], ["O", 0.9406, 0.2565, 0.6461], ["O", 0.8015, 0.8697, 0.8115], ["Mg", 0.0659, 0.4196, 0.9303], ["N", 0.5233, 0.7619, 0.949], ["Mg", 0.8548, 0.4105, 0.6602], ["N", 0.1427, 0.5924, 0.4421], ["Mg", 0.1107, 0.0996, 0.7518], ["Mg", 0.4157, 0.5805, 0.5955], ["N", 0.8249, 0.81, 0.8913], ["Mg", 0.5155, 0.9857, 0.5258], ["Mg", 0.0183, 0.9437, 0.6365], ["Mg", 0.9055, 0.2278, 0.9069], ["Mg", 0.1225, 0.7049, 0.9208], ["Mg", 0.9616, 0.3901, 0.562], ["Mg", 0.5473, 0.3339, 0.7432], ["Mg", 0.3484, 0.592, 0.7394], ["Mg", 0.266, 0.8071, 0.8521], ["Mg", 0.2543, 0.7539, 0.63], ["Mg", 0.6313, 0.6742, 0.6228], ["Mg", 0.84, 0.0183, 0.7797], ["O", 0.1854, 0.4612, 0.8284], ["Mg", 0.9201, 0.1142, 0.6858], ["Mg", 0.004, 0.1258, 0.8312], ["O", 0.4594, 0.7444, 0.6205], ["N", 0.4157, 0.0603, 0.5781], ["Mg", 0.5199, 0.4559, 0.5164], ["Mg", 0.7916, 0.9792, 0.8611], ["O", 0.5512, 0.2661, 0.5232], ["O", 0.4791, 0.1551, 0.8368], ["O", 0.9371, 0.0205, 0.4614], ["Mg", 0.6545, 0.8504, 0.9146], ["O", 0.7643, 0.7748, 0.4703], ["O", 0.3809, 0.2986, 0.771], ["Mg", 0.7237, 0.4843, 0.8113], ["O", 0.0555, 0.9873, 0.6955], ["O", 0.1599, 0.2006, 0.8049], ["O", 0.2591, 0.9594, 0.9553], ["O", 0.1757, 0.0627, 0.5212], ["Mg", 0.5169, 0.9478, 0.8399], ["Mg", 0.114, 0.6284, 0.7008], ["O", 0.3043, 0.6898, 0.8976], ["Mg", 0.6261, 0.1177, 0.6573], ["O", 0.4996, 0.8032, 0.5142], ["Mg", 0.8349, 0.9234, 0.497], ["Mg", 0.4573, 0.2423, 0.4705], ["Mg", 0.1021, 0.2499, 0.6212], ["O", 0.9787, 0.0639, 0.8914], ["O", 0.8968, 0.4548, 0.7905], ["Mg", 0.041, 0.581, 0.4955], ["O", 0.0053, 0.5031, 0.6723], ["N", 0.6875, 0.645, 0.7787], ["N", 0.8918, 0.2236, 0.5419], ["O", 0.7637, 0.2769, 0.4615], ["N", 0.4862, 0.2218, 0.9441], ["Mg", 0.3403, 0.8455, 0.7617], ["Mg", 0.7184, 0.1868, 0.5172], ["N", 0.2392, 0.2677, 0.6651], ["N", 0.2716, 0.8022, 0.4664], ["Mg", 0.6521, 0.5732, 0.7204], ["Mg", 0.2956, 0.4497, 0.6732], ["Mg", 0.5197, 0.2074, 0.5781], ["Mg", 0.6932, 0.8285, 0.7641], ["Mg", 0.004, 0.5928, 0.6222], ["Mg", 0.1394, 0.6158, 0.7873], ["N", 0.4803, 0.4281, 0.456], ["Mg", 0.4891, 0.6407, 0.9003], ["O", 0.7771, 0.9928, 0.9569], ["Mg", 0.9735, 0.819, 0.8448], ["O", 0.731, 0.2599, 0.897], ["N", 0.9463, 0.4509, 0.4636], ["O", 0.6988, 0.0066, 0.5292], ["O", 0.9956, 0.8013, 0.962], ["N", 0.5208, 0.8933, 0.776], ["Mg", 0.4546, 0.9238, 0.6189], ["O", 0.8248, 0.1247, 0.8249], ["O", 0.3582, 0.95, 0.8756], ["Mg", 0.3694, 0.3473, 0.9203], ["O", 0.6578, 0.7168, 0.6812], ["Mg", 0.4782, 0.7724, 0.6824], ["O", 0.5624, 0.7632, 0.8601], ["Mg", 0.8252, 0.1826, 0.6053], ["O", 0.6112, 0.1442, 0.4267], ["Mg", 0.3381, 0.1348, 0.7974], ["O", 0.1153, 0.1186, 0.988], ["N", 0.6532, 0.2579, 0.6168], ["O", 0.7257, 0.4104, 0.7026], ["O", 0.6366, 0.1268, 0.9962], ["N", 0.0224, 0.5891, 0.5555], ["Mg", 0.3024, 0.4733, 0.4735], ["Mg", 0.0592, 0.7748, 0.5659], ["Mg", 0.171, 0.3005, 0.8558], ["O", 0.9649, 0.2239, 0.7329], ["Mg", 0.3676, 0.8433, 0.9277], ["O", 0.9998, 0.6617, 0.8217], ["Mg", 0.9814, 0.8766, 0.7374], ["O", 0.7272, 0.749, 0.5772], ["N", 0.2621, 0.2863, 0.4693], ["Mg", 0.482, 0.3394, 0.8243], ["Mg", 0.5823, 0.383, 0.6619], ["Mg", 0.419, 0.1171, 0.8928], ["Mg", 0.7312, 0.887, 0.6757], ["Mg", 0.3326, 0.7257, 0.5231], ["O", 0.2551, 0.5611, 0.6248], ["O", 0.8038, 0.9367, 0.728], ["Mg", 0.654, 0.1347, 0.9309], ["O", 0.1384, 0.1041, 0.43], ["O", 0.1152, 0.8556, 0.8811], ["N", 0.6926, 0.5246, 0.5276], ["Mg", 0.784, 0.9207, 0.58], ["Mg", 0.7362, 0.7202, 0.8433], ["O", 0.5267, 0.1955, 0.7027], ["O", 0.1364, 0.3362, 0.5685], ["Mg", 0.1991, 0.5056, 0.5689], ["Mg", 0.1731, 0.0265, 0.9016], ["O", 0.9681, 0.2941, 0.9609], ["N", 0.4675, 0.4593, 0.8766], ["N", 0.3008, 0.7501, 0.7044], ["Mg", 0.8309, 0.6084, 0.5601], ["O", 0.1099, 0.0743, 0.6022], ["O", 0.847, 0.4833, 0.6041], ["Mg", 0.2922, 0.1155, 0.6315], ["O", 0.4776, 0.4827, 0.7065], ["O", 0.2847, 0.9386, 0.6393], ["O", 0.5649, 0.5074, 0.6166], ["Mg", 0.2454, 0.9922, 0.4723], ["N", 0.3526, 0.5375, 0.5341], ["Mg", 0.9366, 0.268, 0.4812], ["O", 0.0128, 0.5706, 0.9065], ["Mg", 0.0133, 0.0717, 0.5479], ["Mg", 0.8476, 0.6325, 0.9135], ["N", 0.4376, 0.0277, 0.4656], ["O", 0.0121, 0.3322, 0.8765], ["O", 0.5526, 0.9521, 0.6716], ["O", 0.2595, 0.2017, 0.8943], ["Mg", 0.4973, 0.0205, 0.7295], ["N", 0.1392, 0.6289, 0.9855], ["N", 0.6499, 0.3277, 0.7935], ["Mg", 0.9252, 0.9207, 0.9279], ["Mg", 0.3155, 0.5584, 0.852], ["Mg", 0.5131, 0.7129, 0.804], ["N", 0.3012, 0.0417, 0.7416], ["Mg", 0.2161, 0.3683, 0.7784], ["Mg", 0.8225, 0.3258, 0.7585], ["Mg", 0.231, 0.9292, 0.6954], ["N", 0.3197, 0.6906, 0.8012], ["N", 0.1971, 0.4842, 0.7313], ["O", 0.9404, 0.9028, 0.5474], ["Mg", 0.6857, 0.4191, 0.5831], ["O", 0.235, 0.8005, 0.566], ["Mg", 0.6632, 0.4283, 0.9002], ["Mg", 0.2444, 0.9774, 0.5704], ["O", 0.2444, 0.4293, 0.9545], ["Mg", 0.6735, 0.2028, 0.8398], ["Mg", 0.976, 0.4959, 0.8482]]}, "definitions": "The barrier for holes is the channel's valence edge less the insulator's, and that for electrons is the insulator's conduction edge less the channel's. By our own rule, the glass's valence edge passes over one filled level for every 20 anions, which in oxides usually puts it 0.2 to 0.7 eV under the highest, and with nitrogen can put it further. Its conduction edge passes over up to as many empty levels that are spread over fewer than ten atoms.", "notes_on_the_results": {"why_null": "Most of this design's stacks have no gap, so charge can cross their interfaces and pin the line-up. The mean barriers are left null, as are those of each stack with no gap."}, "run_times": ["r²SCAN and HSE06 on the channel's crystal in our DFT code (8 atoms): 26 s on 16 vCPUs (Intel Xeon).", "melt, quench and vibrations of the glass with PET-MAD, 6 runs (140 atoms): 3,152 to 3,461 s each on 4 vCPUs (AMD EPYC).", "r²SCAN relaxation of the glass in our DFT code, 6 runs (140 atoms): 93 to 361 s each on 16 vCPUs (AMD EPYC).", "levels of the glass in our DFT code, once with HSE06 and twice with dielectric-dependent PBE0, 6 runs (140 atoms): 344 to 725 s each on 16 vCPUs (AMD EPYC, Intel Xeon).", "melt and quench of the insulator on the channel with PET-MAD, 10 runs (257 atoms): 597 to 1,260 s each on 16 vCPUs (AMD EPYC, Intel Xeon).", "r²SCAN relaxation of the stack in our DFT code, 10 runs (257 atoms): 114 to 288 s each on 16 vCPUs (AMD EPYC, Intel Xeon)."]}